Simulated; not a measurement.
{"formula": "Sc12Cu6In", "space_group": "Im-3", "property": "electric field gradients and quadrupole couplings", "method": {"name": "r²SCAN", "program": "dft", "known_error": "In our tests on 74 crystals, 83 quadrupole couplings of various elements lay typically 10% from the measured ones, and within 25% four times in five, though small ones can be far off."}, "notes": ["The gradients are for atoms at rest. Vzz is the tensor's principal value of largest size. A coupling is the size of eQVzz/h, for the isotope's tabulated quadrupole moment Q (Stone, IAEA, INDC(NDS)-0833, 2021).", "Spin–orbit coupling is left out, which can move the gradients at and beside In. In our tests it moved some heavy elements' by next to nothing, and Bi's in Bi₂Se₃ by over half."], "caution": "Some of these results are doubtful; see the notes after them.", "structure": {"cell": {"a": 9.149}, "sites": [["Sc", "24g", 0, 0.1898, 0.2935], ["Cu", "12e", 0.1291, 0, 0.5], ["In", "2a", 0, 0, 0]], "relaxed_in": "r²SCAN", "starting_structure": "a calculated one from the Alexandria database"}, "values": {"sites": {"Sc": {"Vzz_1e21_V_per_m2": -1.43, "asymmetry": 0.5, "isotope": "45Sc", "quadrupole_coupling_size_MHz": 7.61, "highest_NQR_line_MHz": 1.59}, "Cu": {"Vzz_1e21_V_per_m2": 7.56, "asymmetry": 0.95, "Vzz_axis": "along ⟨100⟩", "isotope": "63Cu", "quadrupole_coupling_size_MHz": 40.2, "highest_NQR_line_MHz": 23.0}, "In": {"Vzz_1e21_V_per_m2": 0.0}}}, "ground_state": {"method": "r²SCAN", "program": "dft", "energy_above_hull_meV_per_atom": 31, "magnetic_order": "none"}, "notes_on_the_results": {"notes": ["By Löwdin's projections, Cu's d orbitals hold 9.66 electrons, and dxy + dx²−y² − (dxz + dyz)/2 − dz² is +0.02, with z along the axis of Vzz. These counts move charge from anions to cations, so they compare only between sites with like neighbours, and to about 0.03 electron. A positive imbalance makes Vzz more positive, but uneven p orbitals, which aren't counted, often outweigh it.", "At Sc, a coarser mesh of k-points may change the gradient by up to a quarter, or by 0.04 × 10²¹ V/m² where it is small.", "Where the asymmetry is near 1, Vzz's sign and axis say little."]}, "run_times": {"this_property": ["r²SCAN single point with electric field gradients (19 atoms, 8×8×8 k-mesh): 20 s on 16 vCPUs (Intel Xeon).", "r²SCAN single point with electric field gradients (19 atoms, 256 k-points): 65 s on 4 vCPUs (Intel Xeon).", "r²SCAN single point (19 atoms, 256 k-points): 73 s on 4 vCPUs (Intel Xeon).", "Together these used 15 vCPU-minutes."]}}